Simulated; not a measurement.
{"what": "The passage of one Ga atom through monolayer 1T-PtSe₂ with no defect.", "series": ["Metals through monolayer 1T-PtSe₂ with no defect (the metal changes)", "Ga through openings in monolayer 1T-PtSe₂ (the opening changes)", "Ga through sheets with no defect (the sheet changes)"], "method": "Plane-wave PAW DFT in our DFT code, with a smooth cutoff about 570 eV, Gaussian smearing of 0.01 eV, a dipole correction and a search for lower electronic states at each minimum and top. Structures, and every value that names no other method, are from r²SCAN+rVV10 on Γ alone, at its own lattice constant. The values of HSE06+rVV10, rev-vdW-DF2, RPBE are single points at those structures, and not their own minima or saddles. HSE06's rVV10 has our DFT code's own fitted damping. RPBE has no dispersion. Each value under energies includes the change that r²SCAN+rVV10 gave on a Γ-centred 3×3 k-mesh. The periodic cell is neutral, with one guest, and the sheet free-standing, with no substrate, metal film or field. Energies are static, with no zero-point or thermal terms, and with collinear spin and no spin–orbit coupling.", "search": "The learned potential PET-MAD-S 1.6 proposed the structures: it dropped the atom on up to ten spots of each face (or of one, where they're alike) and put it at 16 random places in the sheet, all within 2.4 Å of the cell's middle, and relaxed 9 ways through, of which 2 had their minima relaxed in DFT. The minima and tops given here were then relaxed in r²SCAN+rVV10, with every atom free and the cell fixed, the tops by a climbing elastic band. The atom was also dropped on any of the usual sites that those lacked in r²SCAN+rVV10 itself. The path is the lowest over all those hops, which may be joined through copies by symmetry. Hops that looked far lower than the highest weren't climbed. No search was made for a path on which one of the sheet's atoms goes on in the guest's place, so a lower route may exist.", "lab_check": "The barriers are unchecked, as we found no measured one for a metal's passage through a known opening. Against related measurements, mostly on supported sheets or bulk crystals, r²SCAN+rVV10 missed two of our marks. Taking a top under the free atom's energy plus 0.3 eV as passable, it gave 4 of 5 reported outcomes (3 of them inferred with DFT's help), but not the only one that was blocked, Au at bilayer silica. For K on graphene it gave a binding 46% (0.46 eV) stronger, and a height just over 7% lower, than those on graphite, against marks of 25% and 7%. It met our marks on 6 bond lengths in graphene's holes (1.2% off on average; 4 are EXAFS fits of N-doped carbon powders) and on adatoms' sites and magnetism (5 of 6 right, but not Co's site).", "known_errors": "The search can miss a lower path or minimum. A second one, with other random starts and twice the effort, moved 5 of 58 random cases' barriers by over 0.1 eV: one down by 0.4 eV (53%), and four up by 8 to 14%. Another learned potential led DFT to a barrier over 0.1 eV lower in 2 of 27 (by 4 to 5%), and to such a deeper minimum in 1 of 28 (by 7% of its binding). Cells about twice as large moved 10 barriers by 0.05 eV on average (1.5% of their mean, but 45% of the smallest), and their binding energies by up to 7%, though the cases that depend most on the k-mesh weren't among them. In 4 cases VASP, on the same structures, differed by up to 0.02 eV in the barrier (at most 8%) and up to 0.13 eV in the binding energy (29% of that one).", "definitions": "A minimum counts if the guest has pulled none of the sheet's atoms from its place, or else only where no other was found. A landing is the lowest such one that an atom dropped from that side relaxed into, which can lie within the sheet, or at which the proposed paths stopped at over 1.8 Å from the middle on that side, if the way from there has the same top. A barrier is the path's top over that landing, so it leaves out the energy to get away again afterwards. The binding energy is the free atom's and the empty sheet's, less that of the deepest minimum that counts, which needn't lie on the path. A height is over the sheet's middle plane, as that lies about the atom. The solid metal is α-Ga.", "doubts": ["Some of these results are doubtful; see the notes after them."], "empty_sheet": {"cell": "Pt16Se32", "unstrained_lattice_constant_A": 3.684, "faces_are_alike": true, "widest_straight_channel_radius_to_the_nuclei_A": 1.22, "cell_moment_muB": {"r²SCAN+rVV10": 0.0, "HSE06+rVV10": 0.0, "rev-vdW-DF2": 0.0, "RPBE": 0.0}, "highest_filled_and_lowest_empty_level_from_the_upper_vacuum_eV": {"r²SCAN+rVV10": [-5.87, -4.3], "HSE06+rVV10": [-6.06, -4.14]}}, "free_atom_moment_muB": {"r²SCAN+rVV10": 1.0, "HSE06+rVV10": 1.0, "rev-vdW-DF2": 1.0, "RPBE": 1.0}, "outcome": "A trap lies on the path, out of which the atom has to climb about 2.4 eV in r²SCAN+rVV10, more than the barrier from above. In its deepest minimum the guest has taken the site of one Pt, which it has pushed 1.5 Å away. That minimum still counts, as that atom keeps at least half of its bonds.", "energies": {"barrier_from_above_eV": {"r²SCAN+rVV10": 1.46, "HSE06+rVV10": 1.44, "rev-vdW-DF2": 1.66, "RPBE": 1.68}, "binding_energy_eV": {"r²SCAN+rVV10": 2.79, "HSE06+rVV10": 2.68, "rev-vdW-DF2": 2.38, "RPBE": 1.93}, "top_over_the_free_atom_eV": {"r²SCAN+rVV10": -0.3, "HSE06+rVV10": -0.28, "rev-vdW-DF2": -0.06, "RPBE": 0.47}, "top_over_the_deepest_minimum_eV": {"r²SCAN+rVV10": 2.49, "HSE06+rVV10": 2.4, "rev-vdW-DF2": 2.32, "RPBE": 2.41}, "deepest_minimum_over_the_solid_metal_eV": {"r²SCAN+rVV10": 0.24}, "top_over_the_solid_metal_eV": {"r²SCAN+rVV10": 2.73}}, "agreement": {"barrier_from_above": "The 4 functionals span 0.24 eV (16% of r²SCAN+rVV10's value), and agree on the sign.", "binding_energy": "The 4 functionals span 0.86 eV (31% of r²SCAN+rVV10's value), and agree on the sign.", "top_over_the_free_atom": "The 4 functionals span 0.77 eV (257% of r²SCAN+rVV10's value), and differ in sign."}, "landing_from_above": {"height_A": 3.04, "nearest_neighbours_A": {"Se": [2.67, 2.68, 2.87], "Pt": [3.05]}, "guest_hirshfeld_moment_muB": 0.08, "guest_bader_charge_e": 0.56, "largest_move_of_a_sheet_atom_A": 0.07, "cell_moment_muB": {"r²SCAN+rVV10": 1.0, "HSE06+rVV10": 1.0, "rev-vdW-DF2": 1.0, "RPBE": 1.0}, "about_the_moments": "On the finer k-mesh r²SCAN+rVV10 gives the cell 0.78 μB, so these moments, and the splitting of any levels, come partly from the coarser one.", "highest_filled_and_lowest_empty_level_from_the_upper_vacuum_eV": {"r²SCAN+rVV10": [-4.51, -4.3], "HSE06+rVV10": [-4.58, -4.14]}}, "deepest_minimum": {"height_A": 0.84, "nearest_neighbours_A": {"Pt": [2.39], "Se": [2.41, 2.41, 2.41]}, "guest_hirshfeld_moment_muB": 0.01, "guest_bader_charge_e": 1.06, "sheet_bonds_opened": ["Pt–Se from 2.51 to 3.88 Å", "Pt–Se from 2.51 to 3.88 Å", "Pt–Se from 2.51 to 3.72 Å"], "largest_move_of_a_sheet_atom_A": 1.54, "cell_moment_muB": {"r²SCAN+rVV10": 1.0, "HSE06+rVV10": 1.0, "rev-vdW-DF2": 1.0, "RPBE": 1.0}, "highest_filled_and_lowest_empty_level_from_the_upper_vacuum_eV": {"r²SCAN+rVV10": [-5.37, -4.91], "HSE06+rVV10": [-5.63, -4.73]}}, "top_of_the_path": {"height_A": 0.16, "nearest_neighbours_A": {"Pt": [2.31, 2.33], "Se": [2.44, 2.49]}, "guest_hirshfeld_moment_muB": 0.02, "guest_bader_charge_e": 1.07, "sheet_bonds_opened": ["Pt–Se from 2.51 to 3.93 Å", "Pt–Se from 2.51 to 4.00 Å"], "largest_move_of_a_sheet_atom_A": 0.91, "cell_moment_muB": {"r²SCAN+rVV10": 1.0, "HSE06+rVV10": 1.0, "rev-vdW-DF2": 1.0, "RPBE": 1.0}, "highest_filled_and_lowest_empty_level_from_the_upper_vacuum_eV": {"r²SCAN+rVV10": [-5.41, -5.18], "HSE06+rVV10": [-5.62, -5.15]}, "energy_of_bending_the_sheet_alone_eV": 4.07}, "path": {"about": "From above to below, in r²SCAN+rVV10, without the finer mesh. Energies count from the landing from above, and the images' include the smearing's entropy.", "steps": [{"minimum_eV": 0.0, "height_A": 3.04, "nearest_neighbours_A": {"Se": [2.67, 2.68, 2.87], "Pt": [3.05]}}, {"hop": "climbed", "top_eV": 0.78, "images_height_A": [3.04, 2.96, 2.62, 2.0, 1.53, 1.25, 1.01], "images_eV": [0.0, 0.31, 0.3, 0.47, 0.78, 0.31, 0.01], "images_cell_moment_muB": [1.0, 1.0, 1.0, 1.0, 1.0, 1.0, 1.0]}, {"minimum_eV": 0.01, "height_A": 1.01, "nearest_neighbours_A": {"Se": [2.22], "Pt": [2.42, 2.42]}}, {"hop": "climbed", "top_eV": 0.78, "images_height_A": [1.01, 1.16, 1.38, 1.53, 1.61, 1.86, 2.13, 2.39, 2.64], "images_eV": [0.01, 0.15, 0.55, 0.78, 0.62, 0.53, 0.42, 0.33, 0.3], "images_cell_moment_muB": [1.0, 1.0, 1.0, 1.0, 1.0, 1.0, 1.0, 1.0, 1.0]}, {"minimum_eV": 0.3, "height_A": 2.64, "nearest_neighbours_A": {"Se": [2.53, 2.61, 2.69]}}, {"hop": "climbed", "top_eV": 1.36, "images_height_A": [2.64, 1.99, 1.26, 0.16, -0.94, -1.48, -1.62, -3.01, -3.04], "images_eV": [0.3, 0.58, -0.5, 1.36, 0.7, -0.24, 0.59, 0.18, 0.0], "images_cell_moment_muB": [1.0, 1.0, 1.0, 1.0, 1.0, 1.0, 1.0, 1.0, 1.0], "its_dips_relaxed": [{"minimum_eV": -1.07, "height_A": 0.84, "nearest_neighbours_A": {"Pt": [2.39], "Se": [2.41, 2.41, 2.41]}}, {"minimum_eV": -1.07, "height_A": -0.84, "nearest_neighbours_A": {"Pt": [2.39], "Se": [2.41, 2.41, 2.41]}}]}, {"minimum_eV": 0.0, "height_A": -3.04, "nearest_neighbours_A": {"Se": [2.67, 2.68, 2.87], "Pt": [3.05]}}]}, "structures": {"about": "Cartesian positions in Å, from r²SCAN+rVV10, of the guest and of 24 of the sheet's atoms about its way.", "cell": [[14.737, 0.0, 0.0], [-7.368, 12.763, 0.0], [0.0, 0.0, 17.0]], "empty": ["Pt -0.92 1.60 0.00", "Se 0.92 0.53 1.33", "Se -0.92 -0.53 -1.33", "Pt -2.76 4.79 0.00", "Se -0.92 3.72 1.33", "Se -2.76 2.66 -1.33", "Pt 0.92 -1.60 0.00", "Se 2.76 -2.66 1.33", "Se 0.92 -3.72 -1.33", "Pt 2.76 1.60 0.00", "Se 4.61 0.53 1.33", "Se 2.76 -0.53 -1.32", "Pt 0.92 4.79 0.00", "Se 2.76 3.72 1.33", "Se 0.92 2.66 -1.33", "Se -0.92 5.85 -1.33", "Pt 4.61 -1.60 0.00", "Se 4.61 2.66 -1.33", "Se 2.76 5.85 -1.33", "Pt -4.61 1.60 0.00", "Se -2.76 0.53 1.33", "Se -4.61 -0.53 -1.33", "Pt -2.76 -1.60 0.00", "Se -0.92 -2.66 1.33"], "landing_from_above": ["Ga -0.93 1.44 3.07", "Pt -0.92 1.60 0.03", "Se 0.93 0.50 1.39", "Se -0.92 -0.52 -1.31", "Pt -2.78 4.78 0.01", "Se -0.92 3.75 1.37", "Se -2.74 2.65 -1.31", "Pt 0.92 -1.61 0.01", "Se 2.77 -2.67 1.33", "Se 0.92 -3.71 -1.33", "Pt 2.78 1.61 -0.02", "Se 4.61 0.54 1.31", "Se 2.76 -0.54 -1.32", "Pt 0.94 4.78 0.00", "Se 2.79 3.72 1.32", "Se 0.90 2.65 -1.32", "Se -0.92 5.84 -1.31", "Pt 4.61 -1.60 0.00", "Se 4.65 2.69 -1.36", "Se 2.77 5.86 -1.34", "Pt -4.62 1.60 -0.02", "Se -2.78 0.50 1.39", "Se -4.60 -0.53 -1.33", "Pt -2.76 -1.61 0.01", "Se -0.92 -2.66 1.35"], "deepest_minimum": ["Ga -0.93 1.59 0.86", "Pt -1.07 1.51 -1.53", "Se 1.08 0.43 1.52", "Se -0.83 -0.88 -1.52", "Pt -2.78 4.83 0.06", "Se -0.93 3.91 1.52", "Se -3.01 2.91 -1.52", "Pt 0.95 -1.63 0.06", "Se 2.80 -2.64 1.42", "Se 0.95 -3.73 -1.26", "Pt 2.74 1.59 0.03", "Se 4.62 0.54 1.37", "Se 2.76 -0.55 -1.28", "Pt 0.91 4.77 0.03", "Se 2.75 3.72 1.34", "Se 1.04 2.73 -1.45", "Se -0.93 5.86 -1.28", "Pt 4.62 -1.59 0.05", "Se 4.57 2.64 -1.31", "Se 2.73 5.83 -1.31", "Pt -4.60 1.62 0.01", "Se -2.94 0.43 1.50", "Se -4.57 -0.51 -1.31", "Pt -2.74 -1.60 0.01", "Se -0.92 -2.68 1.36"], "top_of_the_path": ["Ga 0.92 1.89 0.14", "Pt -1.32 1.72 -0.46", "Se 1.42 0.22 1.92", "Se -0.85 -0.55 -1.31", "Pt -2.88 4.86 -0.19", "Se -1.08 3.74 1.13", "Se -3.23 2.90 -1.71", "Pt 1.00 -1.58 0.19", "Se 2.84 -2.73 1.47", "Se 0.90 -3.61 -1.27", "Pt 3.17 1.44 0.45", "Se 5.10 0.28 1.70", "Se 2.90 -0.52 -1.06", "Pt 0.82 4.79 -0.17", "Se 2.73 3.76 1.38", "Se 0.38 3.01 -1.96", "Se -1.00 5.92 -1.46", "Pt 4.72 -1.67 0.18", "Se 4.59 2.58 -1.19", "Se 2.75 5.83 -1.37", "Pt -4.67 1.62 -0.09", "Se -2.74 0.60 1.18", "Se -4.60 -0.55 -1.35", "Pt -2.74 -1.60 -0.01", "Se -0.93 -2.65 1.37"]}, "notes_on_the_results": {"doubts": ["The finer k-mesh moved r²SCAN+rVV10's binding energy from 3.08 to 2.79 eV, so it probably depends on the cell's size too."]}, "run_times": ["relaxation with r²SCAN+rVV10 in our DFT code (3 atoms): 9 s on 8 vCPUs (AMD EPYC).", "starting structures, relaxed by the learned potential PET-MAD-S 1.6 (48 atoms): 30 s on 4 vCPUs (AMD EPYC).", "r²SCAN+rVV10 relaxations in our DFT code, with searches for lower electronic states, 15 runs (48 to 49 atoms): 60 to 486 s each on 16 vCPUs (AMD EPYC, Intel Xeon).", "a search for resting places and paths, by the learned potential PET-MAD-S 1.6 (49 atoms): 505 s on 8 vCPUs (Intel Xeon).", "r²SCAN+rVV10 climbing elastic band in our DFT code, with a search for lower electronic states at its top, 7 runs (49 atoms): 853 to 2,701 s each on 16 vCPUs (AMD EPYC, Intel Xeon).", "single points in our DFT code, with searches for lower electronic states, by r²SCAN+rVV10, rev-vdW-DF2, RPBE, 5 runs (1 to 49 atoms): 241 to 2,469 s each on 16 vCPUs (AMD EPYC, Intel Xeon).", "HSE06+rVV10 single point in our DFT code, started from r²SCAN+rVV10's, with searches for lower electronic states, 3 runs (49 atoms): 738 to 2,986 s each on 16 vCPUs (Intel Xeon).", "single points in our DFT code, with searches for lower electronic states, by r²SCAN+rVV10 (48 atoms): 277 s on 16 vCPUs (AMD EPYC).", "HSE06+rVV10 single point in our DFT code, started from r²SCAN+rVV10's, with searches for lower electronic states (1 atoms): 26 s on one H200.", "HSE06+rVV10 single point in our DFT code, started from r²SCAN+rVV10's, with searches for lower electronic states (48 atoms): 31 s on one H100.", "r²SCAN+rVV10 relaxation of the solid metal in our DFT code (4 atoms): 20 s on 8 vCPUs (AMD EPYC)."]}